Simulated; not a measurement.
{"what": "The passage of one Ag atom through monolayer h-BN with a single B vacancy whose 3 rim atoms are replaced by O.", "series": ["Metals through monolayer h-BN with a single B vacancy whose 3 rim atoms are replaced by O (the metal changes)", "Ag through openings in monolayer h-BN (the opening changes)"], "method": "Plane-wave PAW DFT in our DFT code, with a smooth cutoff about 540 eV, Gaussian smearing of 0.01 eV, a dipole correction and a search for lower electronic states at each minimum and top. Structures, and every value that names no other method, are from r²SCAN+rVV10 on Γ alone, at its own lattice constant. The values of HSE06+rVV10, rev-vdW-DF2, RPBE are single points at those structures, and not their own minima or saddles. HSE06's rVV10 has our DFT code's own fitted damping. RPBE has no dispersion. The periodic cell is neutral, with one guest, and the sheet free-standing, with no substrate, metal film or field. Energies are static, with no zero-point or thermal terms, and with collinear spin and no spin–orbit coupling.", "search": "The learned potential PET-MAD-S 1.6 proposed the structures: it dropped the atom on up to ten spots of each face (or of one, where they're alike) and put it at 16 random places in the sheet, all within 2.3 Å of the defect's middle, and relaxed 9 ways through, of which 2 had their minima relaxed in DFT. The minima and tops given here were then relaxed in r²SCAN+rVV10, with every atom free and the cell fixed, the tops by a climbing elastic band. The atom was also dropped into the widest channel in r²SCAN+rVV10 itself. The path is the lowest over all those hops, which may be joined through copies by symmetry. Hops that looked far lower than the highest weren't climbed. No path was tried on which the atom stays behind in place of one of the sheet's, so a lower route may exist.", "lab_check": "The barriers are unchecked, as we found no measured one for a metal's passage through a known opening. Against related measurements, mostly on supported sheets or bulk crystals, r²SCAN+rVV10 missed two of our marks. Taking a top under the free atom's energy plus 0.3 eV as passable, it gave 4 of 5 reported outcomes (3 of them inferred with DFT's help), but not the only one that was blocked, Au at bilayer silica. For K on graphene it gave a binding 46% (0.46 eV) stronger, and a height just over 7% lower, than those on graphite, against marks of 25% and 7%. It met our marks on 6 bond lengths in graphene's holes (1.2% off on average; 4 are EXAFS fits of N-doped carbon powders) and on adatoms' sites and magnetism (5 of 6 right, but not Co's site).", "known_errors": "The search can miss a lower path or minimum. A second one, with other random starts and twice the effort, moved 5 of 58 random cases' barriers by over 0.1 eV: one down by 0.4 eV (53%), and four up by 8 to 14%. Another learned potential led DFT to a barrier over 0.1 eV lower in 2 of 27 (by 4 to 5%), and to such a deeper minimum in 1 of 28 (by 7% of its binding). Cells about twice as large moved 10 barriers by 0.05 eV on average (1.5% of their mean, but 45% of the smallest), and their binding energies by up to 7%, though the cases that depend most on the k-mesh weren't among them. In 4 cases VASP, on the same structures, differed by up to 0.02 eV in the barrier (at most 8%) and up to 0.13 eV in the binding energy (29% of that one).", "definitions": "A minimum counts if the guest has pulled none of the sheet's atoms from its place and lies within 3.1 Å of the defect's axis, or else only where no other was found. A landing is the lowest such one that an atom dropped from that side relaxed into, which can lie within the sheet, or at which the proposed paths stopped at over 0.5 Å from the middle on that side, if the way from there has the same top. A barrier is the path's top over that landing, so it leaves out the energy to get away again afterwards. The binding energy is the free atom's and the empty sheet's, less that of the deepest minimum that counts, which needn't lie on the path. A height is over the sheet's middle plane, as that lies about the atom. The solid metal is fcc Ag.", "empty_sheet": {"cell": "O3B35N33", "unstrained_lattice_constant_A": 2.499, "faces_are_alike": true, "widest_straight_channel_radius_to_the_nuclei_A": 1.54, "buckling_A": 0.01, "cell_moment_muB": {"r²SCAN+rVV10": 0.0, "HSE06+rVV10": 0.0, "rev-vdW-DF2": 0.0, "RPBE": 0.0}, "highest_filled_and_lowest_empty_level_from_the_upper_vacuum_eV": {"r²SCAN+rVV10": [-6.14, -0.83], "HSE06+rVV10": [-6.69, -1.02]}, "about": "This is the lowest form that was found from starts near the plain cut. One whose atoms have hopped to other sites could be lower.", "largest_move_as_the_opening_relaxed_A": 0.1}, "free_atom_moment_muB": {"r²SCAN+rVV10": 1.0, "HSE06+rVV10": 1.0, "rev-vdW-DF2": 1.0, "RPBE": 1.0}, "energies": {"barrier_from_above_eV": {"r²SCAN+rVV10": 3.61, "HSE06+rVV10": 3.91, "rev-vdW-DF2": 3.62, "RPBE": 3.76}, "binding_energy_eV": {"r²SCAN+rVV10": 0.41, "HSE06+rVV10": 0.23, "rev-vdW-DF2": 0.2, "RPBE": -0.3}, "top_over_the_free_atom_eV": {"r²SCAN+rVV10": 3.2, "HSE06+rVV10": 3.69, "rev-vdW-DF2": 3.43, "RPBE": 4.06}, "deepest_minimum_over_the_solid_metal_eV": {"r²SCAN+rVV10": 2.76}, "top_over_the_solid_metal_eV": {"r²SCAN+rVV10": 6.37}, "deepest_minimum_over_an_adatom_on_the_perfect_sheet_eV": {"r²SCAN+rVV10": -0.11, "HSE06+rVV10": -0.05, "rev-vdW-DF2": -0.02, "RPBE": 0.08}, "top_over_an_adatom_on_the_perfect_sheet_eV": {"r²SCAN+rVV10": 3.5, "HSE06+rVV10": 3.86, "rev-vdW-DF2": 3.6, "RPBE": 3.84}}, "agreement": {"barrier_from_above": "The 4 functionals span 0.30 eV (8% of r²SCAN+rVV10's value), and agree on the sign.", "binding_energy": "The 4 functionals span 0.71 eV (173% of r²SCAN+rVV10's value), and differ in sign.", "top_over_the_free_atom": "The 4 functionals span 0.86 eV (27% of r²SCAN+rVV10's value), and agree on the sign."}, "rates": {"about": "log₁₀ of the passages a second of an atom at the upper landing, by Arrhenius's law with an assumed, and not calculated, attempt frequency of 10¹³ per second. It leaves out getting away on the far side, and the atom's leaving by easier ways.", "at_100_C": {"r²SCAN+rVV10": -35.8, "HSE06+rVV10": -39.8, "rev-vdW-DF2": -35.9, "RPBE": -37.8, "spread_in_decades": 4.1}, "at_400_C": {"r²SCAN+rVV10": -14.0, "HSE06+rVV10": -16.3, "rev-vdW-DF2": -14.1, "RPBE": -15.2, "spread_in_decades": 2.2}}, "landing_from_above": {"height_A": 2.28, "nearest_neighbours_A": {"O": [2.76, 2.76, 2.76]}, "guest_hirshfeld_moment_muB": 0.83, "guest_bader_charge_e": 0.02, "largest_move_of_a_sheet_atom_A": 0.01, "cell_moment_muB": {"r²SCAN+rVV10": 1.0, "HSE06+rVV10": 1.0, "rev-vdW-DF2": 1.0, "RPBE": 1.0}, "highest_filled_and_lowest_empty_level_from_the_upper_vacuum_eV": {"r²SCAN+rVV10": [-4.08, -2.75], "HSE06+rVV10": [-4.08, -2.51]}}, "top_of_the_path": {"height_A": 0.15, "nearest_neighbours_A": {"B": [2.01, 2.21], "O": [2.17, 2.2, 2.22]}, "guest_hirshfeld_moment_muB": 0.36, "guest_bader_charge_e": 0.4, "sheet_bonds_opened": ["B–O from 1.37 to 3.09 Å"], "largest_move_of_a_sheet_atom_A": 2.19, "cell_moment_muB": {"r²SCAN+rVV10": 1.0, "HSE06+rVV10": 1.0, "rev-vdW-DF2": 1.0, "RPBE": 1.0}, "highest_filled_and_lowest_empty_level_from_the_upper_vacuum_eV": {"r²SCAN+rVV10": [-3.96, -2.75], "HSE06+rVV10": [-4.49, -2.46]}, "energy_of_bending_the_sheet_alone_eV": 6.37}, "path": {"about": "From above to below, in r²SCAN+rVV10. Energies count from the landing from above, and the images' include the smearing's entropy.", "steps": [{"minimum_eV": 0.0, "height_A": 2.28, "nearest_neighbours_A": {"O": [2.76, 2.76, 2.76]}}, {"hop": "climbed", "top_eV": 3.61, "images_height_A": [2.28, 2.22, 1.84, 1.2, 0.15, -0.97, -1.09], "images_eV": [0.0, 0.12, 0.73, 3.25, 3.61, 3.34, 3.3], "images_cell_moment_muB": [1.0, 1.0, 1.0, 1.0, 1.0, 1.0, 1.0]}, {"minimum_eV": 3.3, "height_A": -1.09, "nearest_neighbours_A": {"O": [2.09], "B": [2.2, 2.44]}}, {"hop": "climbed", "top_eV": 3.56, "images_height_A": [-1.09, -1.7, -2.02, -2.33, -2.28], "images_eV": [3.3, 3.56, 0.84, 0.01, 0.0], "images_cell_moment_muB": [1.0, 1.0, 1.0, 1.0, 1.0]}, {"minimum_eV": 0.0, "height_A": -2.28, "nearest_neighbours_A": {"O": [2.76, 2.76, 2.76]}}], "crosses_this_far_from_the_axis_A": 0.8, "higher_paths_tops_eV": [5.04]}, "structures": {"about": "Cartesian positions in Å, from r²SCAN+rVV10, of the guest and of 24 of the sheet's atoms about its way.", "cell": [[14.996, 0.0, 0.0], [-7.498, 12.987, 0.0], [0.0, 0.0, 14.0]], "empty": ["O 1.34 -0.77 0.00", "B -1.22 2.17 0.00", "O 0.00 1.54 0.00", "N -1.25 3.62 0.00", "B 1.27 -2.14 0.00", "N 2.51 -2.89 0.00", "B 2.49 -0.03 0.00", "N 3.76 -0.73 0.00", "B 1.22 2.17 0.00", "N 2.46 1.42 0.00", "B 0.00 4.34 0.00", "N 1.25 3.62 0.00", "B 3.76 -2.17 0.00", "B -5.00 0.00 0.00", "N -3.76 -0.73 0.00", "B -3.76 -2.17 0.00", "N -2.51 -2.89 0.00", "B -2.49 -0.03 0.00", "O -1.34 -0.77 0.00", "B -3.72 2.15 0.00", "N -2.46 1.42 0.00", "B 0.00 -4.30 0.00", "B -1.27 -2.14 0.00", "N 0.00 -2.84 0.00"], "landing_from_above": ["Ag 0.00 0.00 2.28", "O 1.34 -0.77 -0.01", "B -1.22 2.18 -0.01", "O 0.00 1.54 -0.01", "N -1.25 3.62 -0.01", "B 1.27 -2.15 -0.01", "N 2.51 -2.89 -0.01", "B 2.50 -0.03 -0.01", "N 3.76 -0.73 -0.01", "B 1.22 2.18 -0.01", "N 2.46 1.42 -0.01", "B 0.00 4.34 0.00", "N 1.25 3.62 -0.01", "B 3.76 -2.17 0.00", "B -5.00 0.00 0.00", "N -3.76 -0.73 -0.01", "B -3.76 -2.17 0.00", "N -2.51 -2.89 -0.01", "B -2.50 -0.03 -0.01", "O -1.34 -0.77 -0.01", "B -3.73 2.15 0.00", "N -2.46 1.42 -0.01", "B 0.00 -4.30 0.00", "B -1.27 -2.15 -0.01", "N 0.00 -2.84 -0.01"], "top_of_the_path": ["Ag -0.70 -0.38 -0.26", "O 1.40 -0.82 -0.54", "B -1.27 2.26 0.48", "O -0.02 1.61 0.46", "N -1.26 3.67 0.44", "B 1.31 -2.24 -0.54", "N 2.54 -2.92 -0.29", "B 2.51 -0.04 -0.22", "N 3.76 -0.73 -0.14", "B 1.22 2.20 0.22", "N 2.42 1.41 0.00", "B 0.00 4.37 0.32", "N 1.24 3.63 0.23", "B 3.77 -2.18 -0.16", "B -5.00 0.02 0.16", "N -3.74 -0.70 0.09", "B -3.70 -2.15 -0.17", "N -2.51 -2.90 -0.47", "B -2.57 0.08 0.29", "O -1.32 -1.44 -2.09", "B -3.78 2.22 0.39", "N -2.52 1.51 0.49", "B 0.02 -4.34 -0.36", "B -1.28 -2.33 -1.12", "N 0.06 -2.94 -0.66"]}, "run_times": ["relaxation with r²SCAN+rVV10 in our DFT code (2 atoms): 4 s on 8 vCPUs (AMD EPYC).", "starting structures, relaxed by the learned potential PET-MAD-S 1.6 (71 atoms): 59 s on 4 vCPUs (AMD EPYC).", "r²SCAN+rVV10 relaxations in our DFT code, with searches for lower electronic states, 9 runs (71 to 72 atoms): 30 to 127 s each on 16 vCPUs (AMD EPYC).", "a search for resting places and paths, by the learned potential PET-MAD-S 1.6 (72 atoms): 633 s on 8 vCPUs (AMD EPYC).", "r²SCAN+rVV10 climbing elastic band in our DFT code, with a search for lower electronic states at its top, 3 runs (72 atoms): 560 to 657 s each on 16 vCPUs (AMD EPYC).", "single points in our DFT code, with searches for lower electronic states, by r²SCAN+rVV10, rev-vdW-DF2, RPBE, 4 runs (1 to 72 atoms): 50 to 228 s each on 16 vCPUs (AMD EPYC, Intel Xeon).", "HSE06+rVV10 single point in our DFT code, started from r²SCAN+rVV10's, with searches for lower electronic states, 4 runs (1 to 72 atoms): 17 to 25 s each on one H200.", "single points in our DFT code, with searches for lower electronic states, by r²SCAN+rVV10 (71 atoms): 105 s on 16 vCPUs (AMD EPYC).", "r²SCAN+rVV10 relaxation of the solid metal in our DFT code (1 atoms): 17 s on 8 vCPUs (AMD EPYC)."]}